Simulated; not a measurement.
{"formula": "Fr2KCu2Cl6", "space_group": "C2/m", "property": "Bader charges", "method": {"name": "r²SCAN+rVV10, with Bader's analysis of the density", "program": "our DFT code", "known_error": "In our tests on over 100 crystals, our DFT code's and VASP's mean charges of an element differed by 0.01 e in the median, and by about 0.3 e at most, in perchlorates, where our DFT code's match a calculation with all the electrons."}, "notes": ["A Bader charge is not an oxidation state: in a salt it's usually smaller, and in an alloy it also counts how the atoms share the space.", "Our own script averages the atoms' charges, and gives any maximum of the density on a bond between two like atoms of a non-metal or metalloid to those atoms.", "Electrons between the atoms, as in an electride, count as an atom's unless the density has a maximum there.", "The values leave out spin–orbit coupling.", "The remaining notes are on the crystal's structure and ground state.", "Nearly all the compounds of Fr from which the hull is built are copies of like elements' compounds, so a missing competing phase is likelier than usual.", "r²SCAN binds monovalent Cu in halides too weakly against divalent Cu and the metal, by 0.3 to 0.5 eV for each Cu atom in our tests against measurement. So it makes the real CuCl, CuBr and CuI unstable, and halides with less Cu too stable.", "Without a U, r²SCAN+rVV10 can turn an insulating oxide or halide with moments into a metal.", "r²SCAN+rVV10 can give a metal moments that are too large, or that the real one lacks, and can choose the wrong order."], "caution": "The crystal's structure or ground state is in some doubt; see the notes after the results.", "values": {"mean_charges_e": {"Fr": 0.89, "K": 0.85, "Cu": 0.78, "Cl": -0.7}, "mean_basin_volumes_Å3": {"Fr": 44.1, "K": 20.3, "Cu": 15.0, "Cl": 34.2}}, "structure": {"cell": {"a": 13.26, "b": 7.385, "c": 8.044, "beta": 117.91}, "sites": [["Fr", "4i", 0.2239, 0, 0.7121], ["K", "2a", 0, 0, 0], ["Cu", "4i", 0.4424, 0, 0.302], ["Cl", "4i", 0.2579, 0, 0.1975], ["Cl", "8j", 0.0428, 0.26, 0.3134]], "relaxed_in": "r²SCAN+rVV10", "starting_structure": "a guess, made by putting other elements into another crystal's structure, with its cell estimated from like compounds, by learned potentials and a fit to DFT's volumes"}, "ground_state": {"method": "r²SCAN+rVV10", "program": "our DFT code", "energy_above_hull_meV_per_atom": 40, "magnetic_order": "ferromagnetic", "kind_of_order_is_decided_in_this_method": false}, "notes_on_the_results": {"notes": ["The remaining notes are on the crystal's structure and ground state.", "The crystal's relaxation moved far from the starting structure.", "The magnetic order is undecided, since the lowest states are too close to rank with confidence.", "The ground state's Fermi level lies about 0.2 eV above a gap of about 0.5 eV, with 1 electron between them for every 11 atoms, and about 0.2 eV below a gap of about 3.2 eV, with 1 hole between them for every 11 atoms."]}, "run_times": {"this_property": ["Our DFT code, r²SCAN+rVV10 single point with Bader charges (11 atoms, 288 k-points, spin-polarised): 1.7 min on 16 vCPUs (Intel Xeon)."]}}